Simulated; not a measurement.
{"formula": "Y2RhAuAl4", "space_group": "Amm2", "property": "electric field gradients and quadrupole couplings", "method": {"name": "r²SCAN", "program": "dft", "known_error": "These runs use's own PAW data, which differ from the ground state's."}, "notes": ["The gradients are for atoms at rest. Vzz is the tensor's principal value of largest size. A coupling is the size of eQVzz/h, for the isotope's tabulated quadrupole moment Q (Stone, IAEA, INDC(NDS)-0833, 2021). A site's number counts its element's sites in the structure's order.", "Spin–orbit coupling is left out, which can move the gradients at and beside Au. In our tests it moved some heavy elements' by next to nothing, and Bi's in Bi₂Se₃ by over half."], "caution": "Some of these results are doubtful; see the notes after them.", "structure": {"cell": {"a": 6.978, "b": 4.252, "c": 10.341}, "sites": [["Y", "2a", 0, 0, 0], ["Y", "2b", 0.5, 0, 0.1382], ["Rh", "2a", 0, 0, 0.2781], ["Au", "2b", 0.5, 0, 0.8547], ["Al", "4c", 0.1894, 0, 0.7138], ["Al", "4c", 0.2977, 0, 0.4202]], "relaxed_in": "r²SCAN", "starting_structure": "a calculated one from the Open Quantum Materials Database"}, "values": {"sites": {"Y1": {"Vzz_1e21_V_per_m2": -9.34, "asymmetry": 0.86}, "Y2": {"Vzz_1e21_V_per_m2": -5.6, "asymmetry": 0.68}, "Rh": {"Vzz_1e21_V_per_m2": 3.11, "asymmetry": 0.04}, "Au": {"Vzz_1e21_V_per_m2": 16.7, "asymmetry": 0.21, "Vzz_axis": "along a", "isotope": "197Au", "quadrupole_coupling_size_MHz": 221, "highest_NQR_line_MHz": 111}, "Al1": {"Vzz_1e21_V_per_m2": 2.51, "asymmetry": 0.37, "isotope": "27Al", "quadrupole_coupling_size_MHz": 8.91, "highest_NQR_line_MHz": 2.6}, "Al2": {"Vzz_1e21_V_per_m2": -1.59, "asymmetry": 0.99, "isotope": "27Al", "quadrupole_coupling_size_MHz": 5.62, "highest_NQR_line_MHz": 1.49}}}, "ground_state": {"method": "r²SCAN", "program": "dft", "energy_above_hull_meV_per_atom": 48, "magnetic_order": "none"}, "notes_on_the_results": {"notes": ["By Löwdin's projections in the DFT code, Au's d orbitals hold 9.48 electrons, and dxy + dx²−y² − (dxz + dyz)/2 − dz² is +0.01, with z along the axis of Vzz. These counts move charge from anions to cations, so they compare only between sites with like neighbours, and to about 0.03 electron. A positive imbalance makes Vzz more positive, but uneven p orbitals, which aren't counted, often outweigh it.", "The gradient at Au is less sure than the known error says. Those of linear gold(I) were 11 to 38% too small, and those of square-planar gold(III) up to 1.9 mm/s off, most of all where the measured one is near zero.", "At Y1, Y2, Rh, Al1 and Al2, a coarser mesh of k-points may change the gradient by up to a quarter, or by 0.04 × 10²¹ V/m² where it is small.", "Where the asymmetry is near 1, Vzz's sign and axis say little."]}, "run_times": {"this_property": ["r²SCAN single point with electric field gradients (8 atoms, 2,700 k-points): 3.1 min on 4 vCPUs (Intel Xeon).", "r²SCAN single point with electric field gradients on a coarser k-mesh as a check (8 atoms, 1,344 k-points): 52 s on 4 vCPUs (Intel Xeon).", "r²SCAN single point (8 atoms, 576 k-points): 32 s on 4 vCPUs (AMD EPYC).", "Together these used 18 vCPU-minutes."]}}